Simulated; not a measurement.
{"formula": "Na2Cu2MnSe4", "space_group": "C2/m", "property": "band gap", "method": {"name": "HSE06, without phonons or spin–orbit coupling", "program": "dft", "known_error": "In our tests HSE06 left no gap in two magnets that are measured to have one of about 1 eV or more."}, "notes": ["The calculation keeps the crystal's symmetry, so it could miss a gap that needs orbitals or charges to order, or atoms to pair.", "The remaining notes are on the crystal's structure and ground state.", "A non-collinear magnetic order, of which none was calculated, may be lower.", "r²SCAN can give a metal moments that are too large, or that the real one lacks, and can choose the wrong order."], "caution": "The crystal's structure or ground state is in some doubt; see the notes after the results.", "values": {"band_gap_eV": 0.0}, "structure": {"cell": {"a": 14.597, "b": 3.752, "c": 7.162, "beta": 111.73}, "sites": [["Na", "4i", 0.1312, 0, 0.5558], ["Cu", "4i", 0.3142, 0, 0.0179], ["Mn", "2a", 0, 0, 0], ["Se", "4i", 0.2043, 0, 0.2061], ["Se", "4i", 0.4862, 0, 0.2364]], "relaxed_in": "r²SCAN", "starting_structure": "a calculated one from the Alexandria database"}, "ground_state": {"method": "r²SCAN", "program": "dft", "energy_above_hull_meV_per_atom": 18, "band_gap_eV": 0.0, "magnetic_order": "ferromagnetic", "kind_of_order_is_decided_in_this_method": false}, "notes_on_the_results": {"notes": ["Neither spin has a gap at the Fermi level in HSE06.", "The remaining notes are on the crystal's structure and ground state.", "The magnetic order is undecided, since the lowest states are too close to rank with confidence."]}, "run_times": {"this_property": ["HSE06 single point with band energies, 2 runs (9 atoms, 80 k-points, bands at 9 k-points, spin-polarised): 75 s to 1.9 min each on 16 vCPUs (Intel Xeon).", "PBEsol+U single point, 2 runs (9 atoms, 16 k-points, spin-polarised): 7 to 9 s each on 4 vCPUs (Intel Xeon).", "PBEsol+U search for the lowest filling of the orbitals (9 atoms, 16 k-points, spin-polarised, light settings): 9 s on 4 vCPUs (Intel Xeon).", "Together these used 53 vCPU-minutes."]}}